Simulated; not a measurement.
{"formula": "LiPbCrCl6", "space_group": "P-31c", "property": "refractive index and optical absorption", "method": {"name": "r²SCAN+U by independent particles, moved to HSE06's gap, without excitons, local fields, phonons or spin–orbit coupling", "program": "dft", "known_error": "We have no test on magnets, and in our tests on 54 other crystals with direct gaps over 1.2 eV, it missed the refractive index measured below the gap by 3% on average."}, "notes": ["In a magnet one shift for all transitions is crude, and those within an ion's own shell, which colour many such crystals, are missing. If p, d or f levels of Pb form a band edge, spin–orbit coupling mixes them, which can brighten a weak or forbidden transition, though not one that parity forbids, and can shrink the spread between polarisations.", "Spin–orbit coupling, which is left out, narrows the band gap by an estimated 0.08 eV, and may move the onsets by as much.", "The onsets share the error of HSE06's gap. In our tests on 44 magnetic insulators of 3d metals, HSE06 missed the measured gap, mostly an edge of absorption, by 0.7 eV on average, and was usually too wide.", "The remaining notes are on the crystal's structure and ground state.", "In our tests on five chlorides and bromides, the gap in r²SCAN with a U was up to 1.5 eV too narrow.", "r²SCAN+U can choose the wrong magnetic order, or give one to a crystal that really has none."], "caution": "Some of these results are doubtful; see the notes after them.", "structure": {"cell": {"a": 6.405, "c": 12.243}, "sites": [["Li", "2c", "1/3", "2/3", 0.25], ["Pb", "2b", 0, 0, 0], ["Cr", "2d", "2/3", "1/3", 0.25], ["Cl", "12i", 0.02, 0.377, 0.6388]], "relaxed_in": "r²SCAN+U (U = 1 eV on Cr)", "starting_structure": "a calculated one from the Alexandria database"}, "values": {"refractive_index_at_long_wavelengths": 1.98, "electronic_permittivity": 3.92, "refractive_index_at_589_nm": 2.06, "refractive_index_at_589_nm_by_polarisation": {"across c": 2.05, "along c": 2.08}, "birefringence_at_long_wavelengths": 0.02, "birefringence_at_589_nm": 0.027, "abbe_number": 16, "onset_of_direct_absorption_at_1_per_μm_eV": 3.28, "onset_above_band_gap_eV": 0.15, "onset_of_direct_absorption_at_10_per_μm_eV": 3.57, "direct_absorption_at_589_nm_per_μm": 0, "efficiency_of_an_ideal_solar_cell_0.5_μm_thick_by_direct_absorption_percent": 2.4}, "ground_state": {"method": "r²SCAN+U", "program": "dft", "energy_above_hull_meV_per_atom": 30, "magnetic_order": "antiferromagnetic"}, "notes_on_the_results": {"notes": ["Every transition is moved up by 0.81 eV, which makes the least direct gap 3.16 eV, as in HSE06. The band gap in HSE06 is 3.13 eV, and without phonons nothing is absorbed between the two.", "The transition across r²SCAN+U's least direct gap is weak: its Kane energy 2|p|²/m is 0.19 eV, as a mean over polarisations (0.28 across c and 0.00 along c). The first transition at that point whose mean Kane energy is 1 eV or more lies 1.24 eV higher.", "Some polarisation reaches 1 per μm at 3.22 eV, and at 3.32 eV all of them do, a spread of 0.10 eV. By axis, it is first reached at 3.24 eV across c and 3.32 eV along c.", "Up to 10 eV, the mean ε₂, smoothed by 0.1 eV, has peaks of 1.2 at 3.6 eV, 3.0 at 4.9 eV and 6.4 at 6.1 eV.", "Sunlight (AM1.5G) offers 1.3 mA/cm² above the band gap of 3.13 eV, of which a film 500 nm thick on a mirror, with no reflection at its front, absorbs 0.9. With only the radiative loss of a perfect absorber with that gap, a film's efficiency would be 2.4%.", "The order of its spins splits polarisations that the given structure makes alike, so the spread of the onsets is unsure, and the birefringence may owe something to that order."]}, "run_times": {"this_property": ["HSE06 single point with band energies (36 atoms, 8 k-points, bands at 7 k-points, spin-polarised): 65 s on 32 vCPUs (AMD EPYC).", "r²SCAN+U single point with independent-particle optics (36 atoms, 54 k-points, 325 bands, k·p interpolation between the k-points, spin-polarised): 4.7 min on 16 vCPUs (Intel Xeon).", "r²SCAN+U single point with independent-particle optics (36 atoms, 54 k-points, 1 k-point for the optics, 81 empty bands, spin-polarised): 2.1 min on 16 vCPUs (Intel Xeon).", "Together these used 2.4 vCPU-hours."]}}